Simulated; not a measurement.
{"formula": "LuVO4", "space_group": "I4_1/amd", "property": "point defect", "of": {"defect": "V on Lu's site"}, "method": {"name": "r²SCAN supercell at one k-point, searched from several starting structures in PBEsol, relaxed in VASP, given its energies by single points in our DFT code, corrected for its size, and set against HSE06's band edges", "program": "VASP 6.6.1 for the supercells' structures, with our DFT code for their energies, our DFT code for the band edges and the permittivity, and pydefect 0.10.1 for the correction", "known_error": "This sort of defect wasn't checked systematically, but donors' levels deeper than 0.1 eV were 0.4 eV from measured ones on average, and anion vacancies' 0.6 eV; formation energies were 0.5 eV off for Schottky and Frenkel pairs, nearly all in halides, and a like calculation of neutral oxygen vacancies was 0.8 eV off. All those tests but the oxygen vacancies' had VASP's energies for the supercells, and not our DFT code's. The cells weren't relaxed again in our DFT code, which would usually change the energies only slightly. A capture's relaxation and emission peak are more sensitive to that."}, "notes": ["Charges from +2 to −2 were calculated, in a supercell of 72 atoms whose images lie 9.9 Å apart. There, at one mean-value k-point, away from Γ, VASP relaxed 24 defect structures with PBEsol, and then, with r²SCAN, the best at each charge that the defect held. A relaxation stops, often at its first step in the second functional, once it is predicted to gain under 4 meV more in the first or 8 meV in the second, and that gain is counted. One that runs out of steps may have up to 50 meV left. The size correction (after Kumagai and Oba) uses a static permittivity of 9.4 to 16.0 by axis.", "Where V has a partly filled d or f shell, its levels are less sure, since r²SCAN misplaces such a shell.", "Places off the site weren't searched at a charge of +2, and so small an ion may lie lower at one. Only the nearest neighbours are listed, so longer bonds may be left out. In such a compound of V, HSE06's gap may be too wide as well as too narrow, and the levels' depths err with it. The edges' error also passes into the formation energies of charged states, and of those with a shallow or localised carrier.", "The remaining notes are on the crystal's structure and ground state.", "In our tests on thirteen oxides of pentavalent V, the gap in r²SCAN was from 13% narrower than the measured one to 30% wider, and more often wider."], "caution": "Some of these results are doubtful; see the notes after them.", "structure": {"origin_choice": 2, "cell": {"a": 7.016, "c": 6.215}, "sites": [["Lu", "4a", 0, 0.75, 0.125], ["V", "4b", 0, 0.25, 0.375], ["O", "16h", 0, 0.0631, 0.1996]], "relaxed_in": "r²SCAN", "starting_structure": "a measured one from the Crystallography Open Database"}, "values": {"host_band_gap_eV": 4.48, "stable_charges": [2, 1, 0, -1], "transition_levels": [{"charges": "+2/+1", "above_valence_band_eV": 1.5, "below_conduction_band_eV": 2.98}, {"charges": "+1/0", "above_valence_band_eV": 2.22, "below_conduction_band_eV": 2.26}, {"charges": "0/-1", "above_valence_band_eV": 3.83, "below_conduction_band_eV": 0.65}], "formation_energy_with_fermi_level_at_valence_band_top_eV": {"+2": -2.43, "+1": -0.93, "0": 1.28, "-1": 5.12}, "formation_energy_with_fermi_level_in_mid_gap_eV": 1.28, "growth_for_these_energies": {"favours_the_defect": "most", "chemical_potentials_from_elements_at_0_K_eV": {"V": -3.98, "Lu": -7.72}, "in_equilibrium_with": ["solid V₉O₁₇", "solid V₆O₁₃ from the Materials Project"]}, "opposite_growth": {"chemical_potentials_from_elements_at_0_K_eV": {"V": -7.09, "Lu": -8.0}, "in_equilibrium_with": ["O₂ gas at 1000 K and 1 bar", "solid Lu₂O₃ from the Materials Project"], "adds_to_formation_energy_eV": 2.82}, "unpaired_electrons": {"+2": 0, "+1": 1, "0": 2, "-1": 3}, "capture_of_a_carrier": {"charge_before": 1, "captures": "electron", "zero_phonon_line_eV": 2.26, "relaxation_energy_eV": 0.72, "mean_phonon_energy_meV": 82, "huang_rhys_factor": 8.8, "classical_barrier_to_nonradiative_capture_eV": 0.82, "emission_peak_if_radiative_eV": 1.54, "emission_width_at_300_K_eV": 0.6}}, "ground_state": {"method": "r²SCAN", "program": "our DFT code", "energy_above_hull_meV_per_atom": 0, "magnetic_order": "none"}, "notes_on_the_results": {"notes": ["Aligned by the mean electrostatic potential, HSE06's valence-band top lies 0.68 eV below r²SCAN's, and its conduction-band bottom 0.51 eV above r²SCAN's, whose gap is 3.28 eV with the supercell's settings. Unless it is said below, a deep level stays put while those edges move, so its depth changes by that edge's shift.", "The formation energies and levels are from single points in our DFT code with r²SCAN, at the same k-point, on the structures that VASP relaxed: the perfect cell's and the defect's at charges of +2, +1, 0, −1 and −2. The elements' energies are our DFT code's too, as the chemical potentials are. The structures, the spins, the orbitals that decide which states count and the relaxation that follows a capture are VASP's. So are r²SCAN's own gap and band edges above, and the energy by which the perfect crystal traps a carrier, which therefore compares only roughly with the energies here.", "At a charge of +2, it has 8 O at 1.89 to 2.33 Å, where Lu had 8 O at 2.24 to 2.41 Å. At a charge of +1, with one unpaired electron and 83% of the atoms' spin on one V, it has 7 O at 1.89 to 2.16 Å, where Lu had 8 O at 2.24 to 2.41 Å (of which 1 O is now 3.07 Å away). At a charge of 0, with two unpaired electrons and 89% of the atoms' spin on one V, it has 7 O at 2.00 to 2.19 Å, where Lu had 8 O at 2.24 to 2.41 Å (of which 1 O is now 3.01 Å away). At a charge of −1, with three unpaired electrons and 78% of the atoms' spin on one V, it has 6 O at 2.06 to 2.43 Å, where Lu had 8 O at 2.24 to 2.41 Å (of which 2 O are now 2.88 to 2.92 Å away), and lies 0.4 Å off the site.", "At a charge of +1 the defect can capture an electron from the conduction-band bottom, which frees 2.26 eV. The atoms then move, by 1.7 amu^½ Å in mass-weighted distance, and give 0.72 eV to phonons, so the emission peaks at 1.54 eV. Of that relaxation, 0.29 eV is the correction for the cell's size, mostly for the ions' polarisation beyond it. The motion and its forces are only those within the cell. By the forces that set off that motion, the phonons' mean energy is 82 meV, and so the Huang–Rhys factor is 8.8. That makes the band 0.57 eV wide at half its height in the cold, and 0.60 eV at 300 K. The two states' parabolas cross 0.82 eV up, which is the classical barrier to capture without light. Any error in HSE06's gap passes into these energies. Stiff modes rule the phonons' mean energy, so the Huang–Rhys factor is a lower bound. This isn't the light of a transition within V's own d or f shells, which wasn't calculated. The electron is taken from its band's edge, though by this method it first traps itself in this crystal, by 0.24 eV, which would lower the zero-phonon line by as much. In our tests in GaN, this method's emission peaks were 0.15 to 0.9 eV too low.", "With the Fermi level at the valence-band top, the formation energy is 11.40 eV at a charge of −2. By these runs that charge is never stable, and in a larger cell the defect may not keep it.", "O₂ is taken as no richer than at 1000 K and 1 bar, and all else is at 0 K. With the Fermi level less than 1.21 eV above the valence-band top its energy is below zero, so it would form until it had pushed the Fermi level back."]}, "run_times": {"this_property": ["Our DFT code, r²SCAN single point, 7 runs: from 7 s (12 atoms, 4×4×4 k-mesh) to 2.0 min (72 atoms, 1 k-point, spin-polarised, charged cell) on 4 vCPUs, summing to 8.0 min.", "Our DFT code, HSE06 single point (12 atoms, 32 k-points): 12 s on 16 vCPUs (AMD EPYC).", "Our DFT code, r²SCAN single point with band energies (12 atoms, 5×5×5 k-mesh, bands at 4 k-points): 6 s on 4 vCPUs (AMD EPYC).", "Our DFT code, r²SCAN DFPT Γ-point phonons, permittivity and Born charges with their ground state (12 atoms, 4×4×4 k-mesh, further k-points of its own for the field's response): 11 s on 16 vCPUs (AMD EPYC).", "pydefect, finite-size charge corrections, 22 runs: 2 to 3 s each on 4 vCPUs, summing to 48 s.", "Its runs, timed or not, include those on the perfect crystal, and any on an element, but not those behind its hull of competing phases."]}}